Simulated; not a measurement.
{"formula": "Mg5Hg3", "space_group": "P6_3/mcm", "property": "orbital make-up of the electronic states", "method": {"name": "r²SCAN, with Löwdin's projections of the states", "program": "our DFT code", "known_error": "In our tests on 61 crystals, our DFT code and VASP agreed within 0.05 eV on a centre and 1 point on a share nine times in ten, but another choice of orbitals often changes a share by 10 to 60% of itself, and typically moves a centre by 0.1 eV, or by 0.3 for an early metal's d and 0.7 for a metal's p."}, "notes": ["Our DFT code projects the states on free atoms' orbitals, made orthogonal by Löwdin's method, and our own script averages over energy, so counts and shares are approximate.", "A shell's centre is the mean energy of the middle 80% of its filled states, over all its element's atoms, and its marks are the means around their 10% and 90% points. Its count includes its share of the bonds, so a formally empty shell has one too.", "Energies are from the Fermi level, and states are counted down to −17 eV. A shell may have gaps between its marks, so its centre is a mean and needn't be a level. Weight in a distant band can pull a mark far out, and the centre too.", "Densities of states are of both spins, and are converged to about 5%, except beside narrow peaks and in dips. Those at the Fermi level are averaged over about 0.1 eV, so beside a steep edge they take in its tail.", "These states are calculated without spin–orbit coupling, which would split Hg 5d."], "caution": "Some of these results are doubtful; see the notes after them.", "structure": {"cell": {"a": 8.218, "c": 5.898}, "sites": [["Mg", "4d", "1/3", "2/3", 0], ["Mg", "6g", 0.2584, 0, 0.25], ["Hg", "6g", 0.6145, 0, 0.25]], "relaxed_in": "r²SCAN", "starting_structure": "a measured one from the Crystallography Open Database"}, "values": {"filled_shells": {"Hg 5d": {"electrons_per_atom": 9.9, "centre_eV": -8.09, "lower_mark_eV": -8.4, "upper_mark_eV": -7.8}}, "states_at_the_fermi_level_per_eV_per_atom": 0.26, "mean_states_per_eV_per_atom_in_ranges_from_the_fermi_level": {"−1.5 to 0 eV": 0.34, "−0.3 to 0 eV": 0.31, "0 to 0.3 eV": 0.25, "0 to 1.5 eV": 0.32}, "shares_at_the_fermi_level_percent": {"Hg 5d": 1, "the rest": 99}, "states_at_the_fermi_level_per_eV_per_atom_of_its_element": {"Hg 5d": 0.006}}, "ground_state": {"method": "r²SCAN", "program": "our DFT code", "energy_above_hull_meV_per_atom": 0, "magnetic_order": "none"}, "notes_on_the_results": {"notes": ["Within 1.5 eV of the Fermi level the density of states, per eV and atom and averaged over about 0.1 eV, is highest (0.47) at −1.15 eV. Within 1.5 eV of the Fermi level it is lowest (0.24) at +0.10 eV.", "The rest of the states lies in shells that aren't named, such as most elements' outer s, or in no orbital, as between the atoms. At the Fermi level it is so large that the named shells are a poor description. Most metals' empty p shells aren't projected on, so their neighbours' counts and shares take in part of that weight.", "The remaining notes are on the crystal's structure and ground state.", "Learned potentials relaxed some other structures of this formula and put them higher, and DFT didn't calculate them, so one may still be lower."]}, "run_times": {"this_property": ["Our DFT code, r²SCAN single point with density of states (16 atoms, 150 k-points, 891-point k-mesh for the density of states): 22 s on 16 vCPUs (AMD EPYC)."]}}